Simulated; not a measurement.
{"formula": "PtCuZn", "space_group": "P3m1", "property": "plasma frequency and Fermi velocity", "method": {"name": "r²SCAN", "program": "The DFT code and BoltzTraP2 26.3.1", "known_error": "In our tests on 28 metals, its plasma frequencies missed the measured ones by 13% in the median and were mostly too high, most of all in the magnets Fe and FeSn, at 1.7 and 2.6 times the measured."}, "notes": ["BoltzTraP2 interpolated the bands from 566 irreducible k-points. The sums over the Fermi surface are at 300 K, without spin–orbit coupling. The plasma frequency is Drude's, unscreened. All electrons are taken to have one mean free path λ, which isn't calculated. Correlations that make electrons heavier are left out."], "structure": {"cell": {"a": 4.115, "c": 2.741}, "sites": [["Pt", "1a", 0, 0, 0], ["Cu", "1b", "1/3", "2/3", 0.4645], ["Zn", "1c", "2/3", "1/3", 0.5426]], "relaxed_in": "r²SCAN", "starting_structure": "a calculated one from the Alexandria database"}, "values": {"plasma_frequency_eV": 6.74, "rms_fermi_velocity_1e5_m_per_s": 9.88, "resistivity_times_mean_free_path_1e-16_ohm_m2": 10.9, "lowest_plasma_frequency_eV": 5.61, "highest_plasma_frequency_eV": 7.24, "resistivity_times_mean_free_path_along_best_axis_1e-16_ohm_m2": 9.66, "resistivity_times_mean_free_path_along_worst_axis_1e-16_ohm_m2": 14.5}, "ground_state": {"method": "r²SCAN", "program": "dft", "energy_above_hull_meV_per_atom": 86, "magnetic_order": "none"}, "notes_on_the_results": {"notes": ["The plasma frequency is 7.24 eV in the ab plane and 5.61 along c, with a root mean square of 6.74. On their own k-mesh, these sums have 0.24 states per eV and atom at the Fermi level.", "The resistivity times λ is 9.66 × 10⁻¹⁶ Ω m² in the ab plane and 14.5 along c, with a harmonic mean of 10.9."]}, "run_times": {"this_property": ["r²SCAN single point with band energies, 3 runs (3 atoms, 1,125 k-points): from 9 s (bands at 202 k-points) to 18 s (bands at 320 k-points) on 4 vCPUs (Intel Xeon), summing to 44 s.", "BoltzTraP2, band interpolation and Boltzmann transport, 2 runs (3 atoms, 3 bands): 7 s (202 irreducible k-points) and 7 s (566 irreducible k-points) on 4 vCPUs (AMD EPYC).", "Together these used 3.9 vCPU-minutes."]}}